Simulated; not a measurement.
{"formula": "PbSbO2Cl", "space_group": "Cmcm", "property": "dielectric response", "method": {"name": "r²SCAN perturbation theory, at 0 K", "program": "dft", "known_error": "In our tests of r²SCAN on salts of Pb or Bi, without spin–orbit coupling, the static permittivity was typically 17% from the measured one and up to 68% (12 crystals), and no electronic permittivity under 10 was compared with a measurement."}, "notes": ["The indices and the reflectance, at normal incidence, hold well below the gap and above the vibrations, and the polarisability is by Clausius and Mossotti's relation. A single permittivity is a mean over directions, and the single index and the reflectance follow from the mean electronic permittivity. The principal indices are listed lowest first, and the birefringence is their spread.", "Tensors have x along a and y in the plane of a and b, and a Born tensor is that of the atom at its site's listed position, with a row for each direction of the field.", "The listed frequencies are harmonic, at Γ and transverse, with each degenerate set given once. Stability away from Γ wasn't calculated.", "The remaining notes are on the crystal's structure and ground state.", "The gap in r²SCAN is typically 20 to 30% too narrow, by our tests.", "With spin–orbit coupling a gap in r²SCAN is usually too narrow, so it needn't be nearer the real one than the gap without."], "caution": "Some of these results are doubtful; see the notes after them.", "structure": {"cell": {"a": 5.632, "b": 12.356, "c": 5.457}, "sites": [["Pb", "4c", 0, 0.1178, 0.25], ["Sb", "4c", 0, 0.4215, 0.25], ["O", "8e", 0.2741, 0, 0], ["Cl", "4c", 0, 0.7569, 0.25]], "relaxed_in": "r²SCAN", "starting_structure": "a measured one from the Crystallography Open Database"}, "values": {"static_permittivity": 27.1, "electronic_permittivity": 5.18, "ionic_permittivity": 21.9, "refractive_index": 2.28, "principal_refractive_indices": [2.221, 2.279, 2.328], "birefringence": 0.107, "reflectance_below_the_gap": 0.152, "electronic_polarisability_Å3_per_formula_unit": 13.2, "static_permittivity_tensor": [[28.1, 0, 0], [0, 23.7, 0], [0, 0, 29.4]], "electronic_permittivity_tensor": [[5.19, 0, 0], [0, 4.93, 0], [0, 0, 5.42]], "born_charges_e": [{"site": "Pb", "mean": 3.59, "tensor": [[3.82, 0, 0], [0, 3.41, 0], [0, 0, 3.56]]}, {"site": "Sb", "mean": 3.7, "tensor": [[3.67, 0, 0], [0, 2.74, 0], [0, 0, 4.68]]}, {"site": "O", "mean": -2.69, "tensor": [[-2.82, 0, 0], [0, -2.18, 0.13], [0, 0.6, -3.08]]}, {"site": "Cl", "mean": -1.91, "tensor": [[-1.85, 0, 0], [0, -1.78, 0], [0, 0, -2.09]]}], "infrared_active_frequencies_cm-1": [73, 79, 89, 119, 124, 136, 211, 323, 359, 408, 579], "permittivity_that_each_adds": [2.58, 5.53, 6.09, 3.01, 0.21, 0.24, 0.56, 1.86, 1.29, 0.41, 0.1], "other_optical_frequencies_cm-1": [58, 66, 85, 99, 110, 122, 136, 150, 216, 229, 248, 290, 416, 463, 497, 547], "highest_polar_longitudinal_frequency_cm-1": 603}, "measured": ["Measured: refractive index 2.35 (nadorite, at 589 nm)."], "ground_state": {"method": "r²SCAN", "program": "dft", "energy_above_hull_meV_per_atom": 0, "magnetic_order": "none"}, "notes_on_the_results": {"notes": ["The k-mesh may be coarse for the vibrations. It wasn't refined further, since a small error in their forces would change the static permittivity by under 4%.", "Of the 21.9 that the ions add to the mean permittivity, 6.09 comes from the vibration at 89 cm⁻¹ (kinetic energy 70% Cl and 26% Pb), 5.53 from that at 79 cm⁻¹ (57% Cl and 33% Pb) and 3.01 from that at 119 cm⁻¹ (79% Cl and 18% Sb). The lowest vibration that adds 0.1 or more is at 73 cm⁻¹ (47% Pb and 39% Sb), and adds 2.58. The polar vibrations' mean frequency, weighted by what each adds and taken over inverse squares, is 95 cm⁻¹.", "The lowest optical vibration's kinetic energy is 96% Pb, and the highest one's 95% O.", "The structure's symmetry forbids piezoelectricity."]}, "run_times": {"this_property": ["r²SCAN DFPT Γ-point phonons, permittivity and Born charges with their ground state (10 atoms, 96 k-points, further k-points of its own for the field's response): 23 s on 16 vCPUs (AMD EPYC)."]}}